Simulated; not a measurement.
{"series": "Knocking Mg, kicked with one shared ligand, off bare MgO(100), along the normal, after a modification (4 in the cell, or 2.8 per nm²)", "what_changes": "the modifier, and with it the site", "about": "These values are gathered from the members' own records, and the series may have further members that aren't given here. A pair of members is compared in the methods that have both. The methods disagree on it if two put it in opposite orders, each by more than any stated margin, and it's otherwise too close to tell if one is within that margin. Signs are counted likewise. A percentage is null where the mean size is within the margin. Agreement between methods doesn't show that they're right.", "quantities": [{"quantity": "the least kick that takes it off, in eV", "methods_and_checks": ["Molecular dynamics in r²SCAN in VASP, on few k-points, with each threshold found to within 3%. Where surfaces are compared, each has one site, chosen for its few bonds to the host, and beside a foreign atom if any is. It needn't be the easiest site. A group's atoms all get the same velocity, and the threshold for a recoil of just one of them could be quite different. A sample was searched again in other functionals. Three thresholds in r²SCAN were checked against electron-beam damage. A threshold's largest part is the energy to free an atom, which was checked by 24 elements' cohesive energies, without zero-point or spin–orbit terms. In r²SCAN those are a mean of 0.36 eV (6%) off, and the differences between elements 0.51 eV (25%), of which 94% have the right sign. The three thresholds meet the marks that were set beforehand, and those differences miss theirs, of 20%. Neither check has a surface of this sort, so it's unchecked."], "members": [{"member": "O replaced by 2 Cl: MgCl from atom 73, with 4 bonds to Cl, Mg and O", "note": "MgCl₂ leaves. Its own record lists doubts.", "r²SCAN": 12.5}, {"member": "O replaced by 2 F: MgF from atom 71, with 4 bonds to F and Mg", "note": "Its own record lists doubts.", "r²SCAN": 15.3}]}, {"quantity": "the frozen removal energy, in eV", "methods_and_checks": ["In VASP, on few k-points. The energy to take the kicked atoms far away with every atom frozen, theirs and the slab's, as single points on the r²SCAN structure. The slab and the free atoms are each neutral, and each the lowest that a few starting spins led to. The other methods start from r²SCAN's electronic states, and only rVV10 has long-range dispersion. Nothing relaxes, so it's more than a desorption energy. It can't be measured."], "members": [{"member": "O replaced by 2 Cl: MgCl from atom 73, with 4 bonds to Cl, Mg and O", "note": "Its own record lists doubts.", "r²SCAN": 7.14, "r²SCAN+rVV10": 7.35, "PBEsol": 6.85, "RPBE": 5.95, "HSE06": 7.1}, {"member": "O replaced by 2 F: MgF from atom 71, with 4 bonds to F and Mg", "note": "Its own record lists doubts.", "r²SCAN": 10.97, "r²SCAN+rVV10": 11.14, "PBEsol": 10.33, "RPBE": 9.32, "HSE06": 11.11}], "agreement": {"margin": 0.1, "all methods": {"on_each_member's_sign": {"agree": 2, "disagree": 0}, "on_each_pair's_order": {"agree": 1, "disagree": 0}}, "r²SCAN+rVV10 against r²SCAN": {"on_each_member's_sign": {"agree": 2, "disagree": 0}, "on_each_pair's_order": {"agree": 1, "disagree": 0}, "mean_difference": 0.19, "mean_absolute_difference_as_percent_of_the_mean_size": 2.1, "mean_absolute_difference_in_changes_between_members_as_percent_of_their_mean_size": 1.0}, "PBEsol against r²SCAN": {"on_each_member's_sign": {"agree": 2, "disagree": 0}, "on_each_pair's_order": {"agree": 1, "disagree": 0}, "mean_difference": -0.465, "mean_absolute_difference_as_percent_of_the_mean_size": 5.1, "mean_absolute_difference_in_changes_between_members_as_percent_of_their_mean_size": 9.1}, "RPBE against r²SCAN": {"on_each_member's_sign": {"agree": 2, "disagree": 0}, "on_each_pair's_order": {"agree": 1, "disagree": 0}, "mean_difference": -1.42, "mean_absolute_difference_as_percent_of_the_mean_size": 15.7, "mean_absolute_difference_in_changes_between_members_as_percent_of_their_mean_size": 12.0}, "HSE06 against r²SCAN": {"on_each_member's_sign": {"agree": 2, "disagree": 0}, "on_each_pair's_order": {"agree": 1, "disagree": 0}, "mean_difference": 0.05, "mean_absolute_difference_as_percent_of_the_mean_size": 1.0, "mean_absolute_difference_in_changes_between_members_as_percent_of_their_mean_size": 4.7}}}]}